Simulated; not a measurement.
{"formula": "TlCuTiSe3", "space_group": "P2_1/m", "property": "electric field gradients and quadrupole couplings", "method": {"name": "r²SCAN", "program": "dft", "known_error": "In our tests on 74 crystals, 83 quadrupole couplings of various elements lay typically 10% from the measured ones, and within 25% four times in five, though small ones can be far off."}, "notes": ["The gradients are for atoms at rest. Vzz is the tensor's principal value of largest size. A coupling is the size of eQVzz/h, for the isotope's tabulated quadrupole moment Q (Stone, IAEA, INDC(NDS)-0833, 2021). A site's number counts its element's sites in the structure's order.", "Spin–orbit coupling is left out, which can move the gradients at and beside Tl. In our tests it moved some heavy elements' by next to nothing, and Bi's in Bi₂Se₃ by over half.", "We haven't compared a gradient at Tl with measurement, so the known error doesn't cover it.", "The remaining notes are on the crystal's structure and ground state.", "r²SCAN puts Cu's and Ag's filled d levels too high, so such a compound's gap is typically 0.6 to 1.1 eV too narrow, and can close."], "caution": "Some of these results are doubtful; see the notes after them.", "values": {"sites": {"Tl": {"Vzz_1e21_V_per_m2": 8.79, "asymmetry": 0.51}, "Cu": {"Vzz_1e21_V_per_m2": 1.45, "asymmetry": 0.05, "Vzz_axis": "at 14° to its shortest bond (to Se)", "isotope": "63Cu", "quadrupole_coupling_size_MHz": 7.71, "highest_NQR_line_MHz": 3.86}, "Ti": {"Vzz_1e21_V_per_m2": -2.46, "asymmetry": 0.17, "isotope": "49Ti", "quadrupole_coupling_size_MHz": 14.7, "highest_NQR_line_MHz": 3.14}, "Se1": {"Vzz_1e21_V_per_m2": 6.43, "asymmetry": 0.15}, "Se2": {"Vzz_1e21_V_per_m2": -7.8, "asymmetry": 0.97}, "Se3": {"Vzz_1e21_V_per_m2": -3.48, "asymmetry": 0.17}}}, "structure": {"cell": {"a": 8.206, "b": 3.749, "c": 9.846, "beta": 113.18}, "sites": [["Tl", "2e", 0.2332, 0.25, 0.2188], ["Cu", "2e", 0.4228, 0.25, 0.8971], ["Ti", "2e", 0.8014, 0.25, 0.3317], ["Se", "2e", 0.4039, 0.25, 0.6487], ["Se", "2e", 0.7446, 0.25, 0.0641], ["Se", "2e", 0.9588, 0.25, 0.6246]], "relaxed_in": "r²SCAN", "starting_structure": "a calculated one, made by putting other elements into a structure from the Materials Project or the Crystallography Open Database and relaxing it with the learned potential PET-OMat"}, "ground_state": {"method": "r²SCAN", "program": "dft", "energy_above_hull_meV_per_atom": 7, "magnetic_order": "none"}, "notes_on_the_results": {"notes": ["By Löwdin's projections, Cu's d orbitals hold 9.75 electrons, and dxy + dx²−y² − (dxz + dyz)/2 − dz² is +0.04, with z along the axis of Vzz. These counts move charge from anions to cations, so they compare only between sites with like neighbours, and to about 0.03 electron. A positive imbalance makes Vzz more positive, but uneven p orbitals, which aren't counted, often outweigh it.", "Where the asymmetry is near 1, Vzz's sign and axis say little."]}, "run_times": {"this_property": ["r²SCAN single point with electric field gradients (12 atoms, 140 k-points): 55 s on 4 vCPUs (Intel Xeon).", "r²SCAN single point (12 atoms, 140 k-points): 67 s on 4 vCPUs (Intel Xeon).", "Together these used 8.1 vCPU-minutes."]}}